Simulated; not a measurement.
{"formula": "K2As3", "space_group": "Fmmm", "property": "electric field gradients and quadrupole couplings", "method": {"name": "r²SCAN+rVV10", "program": "dft", "known_error": "In our tests on 74 crystals, 83 quadrupole couplings of various elements lay typically 10% from the measured ones, and within 25% four times in five, though small ones can be far off."}, "notes": ["The gradients are for atoms at rest. Vzz is the tensor's principal value of largest size. A coupling is the size of eQVzz/h, for the isotope's tabulated quadrupole moment Q (Stone, IAEA, INDC(NDS)-0833, 2021). A site's number counts its element's sites in the structure's order."], "caution": "The crystal's structure or ground state is in some doubt; see the notes after the results.", "structure": {"cell": {"a": 8.597, "b": 9.781, "c": 14.655}, "sites": [["K", "8f", 0.25, 0.25, 0.25], ["K", "8h", 0, 0.2457, 0], ["As", "8i", 0, 0, 0.3366], ["As", "16n", 0.2411, 0, 0.4185]], "relaxed_in": "r²SCAN+rVV10", "starting_structure": "a calculated one, made by putting other elements into a structure from the Materials Project or the Crystallography Open Database and relaxing it with the learned potential PET-OMat"}, "values": {"sites": {"K1": {"Vzz_1e21_V_per_m2": 0.99, "asymmetry": 0.17, "isotope": "39K", "quadrupole_coupling_size_MHz": 1.45, "highest_NQR_line_MHz": 0.726}, "K2": {"Vzz_1e21_V_per_m2": 1.12, "asymmetry": 0.14, "isotope": "39K", "quadrupole_coupling_size_MHz": 1.64, "highest_NQR_line_MHz": 0.822}, "As1": {"Vzz_1e21_V_per_m2": -19.6, "asymmetry": 0.55, "Vzz_axis": "along b", "isotope": "75As", "quadrupole_coupling_size_MHz": 148, "highest_NQR_line_MHz": 77.6}, "As2": {"Vzz_1e21_V_per_m2": -19.9, "asymmetry": 0.55, "Vzz_axis": "along b", "isotope": "75As", "quadrupole_coupling_size_MHz": 150, "highest_NQR_line_MHz": 78.5}}}, "ground_state": {"method": "r²SCAN+rVV10", "program": "dft", "energy_above_hull_meV_per_atom": 0, "magnetic_order": "none"}, "notes_on_the_results": {"notes": ["By Löwdin's projections, As1's p orbital along the axis of Vzz holds 1.56 electrons, and the two across it 1.08 each on average; As2's p orbital along the axis of Vzz holds 1.55 electrons, and the two across it 1.08 each on average. These counts move charge from anions to cations, so they compare only between sites with like neighbours, and to about 0.03 electron. In our tests such counts followed large changes of a gradient, but not always those of about 10%.", "The remaining notes are on the crystal's structure and ground state.", "At its size, the gap in r²SCAN+rVV10 is typically 20 to 40% too narrow, by our tests, and can be under half the real one."]}, "run_times": {"this_property": ["r²SCAN+rVV10 single point with electric field gradients (10 atoms, 147 k-points): 15 s on 4 vCPUs (AMD EPYC).", "r²SCAN+rVV10 single point (10 atoms, 147 k-points): 19 s on 4 vCPUs (AMD EPYC).", "Together these used 2.3 vCPU-minutes."]}}